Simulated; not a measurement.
{"formula": "V6SiC4", "space_group": "Cmcm", "property": "Bader charges", "method": {"name": "r²SCAN, with Bader's analysis of the density", "program": "our DFT code", "known_error": "In our tests on over 100 crystals, our DFT code's and VASP's mean charges of an element differed by 0.01 e in the median, and by about 0.3 e at most, in perchlorates, where our DFT code's match a calculation with all the electrons."}, "notes": ["Sites are numbered by element in the order of the structure's list, and are given only where an element's atoms differ by 0.05 e or more.", "A Bader charge is not an oxidation state: in a salt it's usually smaller, and in an alloy it also counts how the atoms share the space.", "Our own script averages the atoms' charges, and gives any maximum of the density on a bond between two like atoms of a non-metal or metalloid to those atoms.", "Electrons between the atoms, as in an electride, count as an atom's unless the density has a maximum there."], "structure": {"cell": {"a": 2.99, "b": 9.808, "c": 15.241}, "sites": [["V", "4a", 0, 0, 0], ["V", "4c", 0, 0.1413, 0.25], ["V", "8f", 0, 0.2786, 0.5804], ["V", "8f", 0, 0.4607, 0.1513], ["Si", "4c", 0, 0.8339, 0.25], ["C", "8f", 0, 0.0894, 0.1231], ["C", "8f", 0, 0.3613, 0.0402]], "relaxed_in": "r²SCAN", "starting_structure": "a calculated one from the Alexandria database"}, "values": {"mean_charges_e": {"V": 1.32, "Si": -1.18, "C": -1.69}, "charges_of_unlike_sites_e": {"V1": 1.57, "V2": 0.98, "V3": 1.51, "V4": 1.19, "C1": -1.72, "C2": -1.66}, "mean_basin_volumes_Å3": {"V": 8.6, "Si": 17.6, "C": 10.6}}, "ground_state": {"method": "r²SCAN", "program": "our DFT code", "energy_above_hull_meV_per_atom": 43, "magnetic_order": "none"}, "run_times": {"this_property": ["Our DFT code, r²SCAN single point with Bader charges (22 atoms, 480 k-points): 24 s on 16 vCPUs (AMD EPYC)."]}}